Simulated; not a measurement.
{"material": "rutile TiO₂ with 1 Sc for Ti and 1 P for Ti in 8 formula units, in the lowest arrangement found, stress-free", "wanted": "its energy against competing phases", "series": ["rutile TiO₂ with 1 M for Ti and 1 P for Ti in 8 formula units, in the lowest arrangement found, stress-free: M changes", "rutile TiO₂ with 1 Sc for Ti in 8 formula units, made neutral, in the lowest arrangement found, stress-free: what makes it neutral changes", "rutile TiO₂ with 1 Sc for Ti and 1 M for Ti in 8 formula units, in the lowest arrangement found, stress-free: M changes", "rutile TiO₂ with n times 1 Sc for Ti and 1 P for Ti, in the lowest arrangement found, stress-free: the share changes"], "method": "Plane-wave PAW DFT in VASP 6.6.1 (a patched build, r10), at 0 K and without spin, in a neutral periodic cell, Ti₆ScPO₁₆. It has a cutoff of 600 eV, mostly the GW potentials, a correction for Pulay stress, and 16 k-points, moved a quarter of a step off Γ. The learned potential PET-MAD relaxed all 4 distinct arrangements of the added and missing atoms. It then searched for distortions from 37 shaken starts, and PBEsol relaxed its lowest 3 minima and went on from the lowest. Each functional relaxed the atoms and the lattice itself, and went on downhill wherever a vibration at Γ was unstable, alone or with a strain, whose stiffness was taken from the learned potential. So only distortions with this cell's period were tried. Each other phase has its own search and relaxations, in a cell and on a k-mesh of its own. The α-PbO₂-type cell had no test of its vibrations in DFT. HSE06's energies are for the r²SCAN+rVV10 structures, as PBEsol's on a fine k-mesh plus the hybrid's change from it on a coarse one.", "definitions": "A formula unit is that of the undoped host, TiO₂, with its share of any added or missing atoms. Energies have no zero-point or thermal part, and no surfaces. A cell's framework is the bonds of the cations on Ti's sites, up to 1.3 times each one's mean length. The cell counts as its phase while it keeps most of the ideal framework's bonds, gains few others, and keeps roughly its shape, so it may be tilted, distorted, or rebuilt around a dopant. Coordinations are Hoppe's effective ones.", "known_errors": ["Against measurements, where the first method is judged by marks that were set beforehand.", "The enthalpy from undoped rutile to anatase, brookite and α-PbO₂-type TiO₂, in r²SCAN+rVV10, PBEsol, the LDA and HSE06: 3 changes are off by 169%, 287%, 240% and 305% of their mean size (mark 50%); the sign is right in 0, 0, 0 and 0 of 3 (mark 100%). That misses.", "Every method here puts undoped anatase, brookite and α-PbO₂-type TiO₂ below rutile, though all three are measured to lie above it.", "In four cases, finer k-meshes moved these energies by up to 1.5 meV per formula unit (6% of that difference), and HSE06's by up to 4 meV (1% of that one).", "A doped cell is one arrangement, and not an average over them. So the arrangement, and the cell's shape, can decide the sign of a change, and of a trend with the share.", "The learned potential slightly favours polar forms. Of the first 135 cells that were searched again from another seed, two ended lower, by 1 and 4 meV per formula unit. "], "doubts": ["Some of these results are doubtful; see the notes after them."], "the anatase phase's energy over the rutile one's, in meV per formula unit": {"r²SCAN+rVV10": -34.8, "PBEsol": -77.0, "LDA": -49.8, "HSE06": -111.6, "methods_agree_on_the_sign": "yes"}, "the α-PbO₂-type phase's energy over the rutile one's, in meV per formula unit": {"r²SCAN+rVV10": -79.0, "PBEsol": -45.8, "LDA": -45.5, "HSE06": -56.1, "methods_agree_on_the_sign": "yes"}, "changes": {"from": "rutile TiO₂, stress-free", "the anatase phase's energy over the rutile one's, in meV per formula unit": {"r²SCAN+rVV10": -30.5, "PBEsol": -14.2, "LDA": -15.2, "HSE06": -20.3, "methods_agree_on_the_sign": "yes"}, "the α-PbO₂-type phase's energy over the rutile one's, in meV per formula unit": {"r²SCAN+rVV10": -52.4, "PBEsol": -23.4, "LDA": -17.0, "HSE06": -49.9, "methods_agree_on_the_sign": "yes"}}, "each_phase_in_r²SCAN+rVV10": {"rutile": {"space_group": "Cm", "a_b_c_A": [4.598, 4.598, 2.941], "volume_per_formula_unit_A3": 31.07, "mean_bond_A_and_coordination": {"Ti": [1.94, 5.6], "P": [1.659, 4.9], "Sc": [2.075, 6.0]}, "framework's_bonds": {"ideal": 48, "lost": 1, "new": 0}, "largest_shift_from_an_ideal_site_A": 0.37, "HSE06_gap_eV": 3.65}, "anatase": {"space_group": "Cm", "a_b_c_A": [3.618, 3.761, 9.94], "volume_per_formula_unit_A3": 33.81, "mean_bond_A_and_coordination": {"Ti": [1.93, 5.7], "Sc": [2.093, 5.5], "P": [1.638, 4.7]}, "framework's_bonds": {"ideal": 48, "lost": 1, "new": 0}, "largest_shift_from_an_ideal_site_A": 0.66, "HSE06_gap_eV": 3.97}, "α-PbO₂-type": {"space_group": "P1", "a_b_c_A": [4.59, 5.57, 4.801], "volume_per_formula_unit_A3": 30.68, "mean_bond_A_and_coordination": {"Ti": [1.92, 5.0], "P": [1.562, 4.0], "Sc": [2.111, 5.6]}, "framework's_bonds": {"ideal": 48, "lost": 2, "new": 1}, "largest_shift_from_an_ideal_site_A": 0.58, "HSE06_gap_eV": 4.23}}, "notes_on_the_results": {"doubts": ["The α-PbO₂-type cell is partly rebuilt, since its framework has 1 bond that the ideal phase lacks."]}, "run_times": ["a search with the learned potential PET-MAD, 3 runs (24 atoms): 68 to 156 s each on 16 vCPUs (Intel Xeon).", "PBEsol relaxation in VASP, 10 runs (24 atoms): 126 to 428 s each on 16 vCPUs (AMD EPYC, Intel Xeon).", "PBEsol forces on displaced atoms in VASP, 12 runs (24 atoms): 587 to 1,281 s each on 16 vCPUs (AMD EPYC, Intel Xeon).", "r²SCAN+rVV10 relaxation in VASP, 4 runs (24 atoms): 520 to 1,233 s each on 16 vCPUs (AMD EPYC, Intel Xeon).", "PBEsol permittivity and Born charges by perturbation theory in VASP, 3 runs (24 atoms): 542 to 1,206 s each on 16 vCPUs (AMD EPYC, Intel Xeon).", "r²SCAN+rVV10 forces on displaced atoms in VASP, 6 runs (24 atoms): 564 to 1,154 s each on 16 vCPUs (AMD EPYC, Intel Xeon).", "r²SCAN+rVV10 relaxation under constant forces in VASP, 4 runs (24 atoms): 1,100 to 1,801 s each on 16 vCPUs (AMD EPYC).", "r²SCAN+rVV10 levels on a fine mesh in VASP (24 atoms): 398 s on 16 vCPUs (Intel Xeon).", "PBEsol relaxation under constant forces in VASP, 2 runs (24 atoms): 440 to 822 s each on 16 vCPUs (AMD EPYC, Intel Xeon).", "PBEsol levels on a fine mesh in VASP, 4 runs (24 atoms): 251 to 438 s each on 16 vCPUs (AMD EPYC, Intel Xeon).", "LDA relaxation in VASP, 3 runs (24 atoms): 189 to 511 s each on 16 vCPUs (AMD EPYC).", "LDA forces on displaced atoms in VASP, 4 runs (24 atoms): 222 to 1,114 s each on 16 vCPUs (AMD EPYC, Intel Xeon).", "LDA permittivity and Born charges by perturbation theory in VASP (24 atoms): 916 s on 16 vCPUs (AMD EPYC).", "LDA relaxation under constant forces in VASP, 2 runs (24 atoms): 426 to 525 s each on 16 vCPUs (AMD EPYC, Intel Xeon).", "LDA levels on a fine mesh in VASP (24 atoms): 243 s on 16 vCPUs (AMD EPYC).", "HSE06 single point in VASP, 3 runs (24 atoms): 641 to 804 s each on 32 vCPUs (AMD EPYC).", "dielectric-dependent hybrid single point in VASP (24 atoms): 594 s on 32 vCPUs (AMD EPYC).", "a search with the learned potential PET-MAD (24 atoms): 123 s on 32 vCPUs (Intel Xeon)."]}